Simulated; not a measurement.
{"formula": "BaIrO3", "space_group": "C2/c", "property": "a calculation that gave no result", "of": {"calculation": "the electrons' response", "settings": {"functional": "hse06"}}, "method": {"name": "the electrons' response in HSE06, for the crystal as relaxed in r²SCAN", "program": "dft"}, "notes": ["The remaining notes are on the crystal's structure and ground state.", "The measured crystal that matches it was made under high pressure, and may be only metastable at normal pressure.", "A real form can lie above another if it is made at high pressure or temperature. DFT can also misrank two forms, as r²SCAN puts rutile above anatase, and hcp Co above bcc.", "Without a U, r²SCAN can turn an insulating oxide or halide with moments into a metal.", "The magnetic orders were compared without spin–orbit coupling, which is strong on Ir, and can change which is lowest.", "r²SCAN can give a metal moments that are too large, or that the real one lacks, and can choose the wrong order."], "caution": "The crystal's structure or ground state is in some doubt; see the notes after the results.", "structure": {"cell": {"a": 5.76, "b": 9.903, "c": 14.415, "beta": 91.91}, "sites": [["Ba", "4e", 0, 0.0039, 0.25], ["Ba", "8f", 0.0099, 0.3335, 0.5937], ["Ir", "4a", 0, 0, 0], ["Ir", "8f", 0.0102, 0.335, 0.1546], ["O", "4e", 0, 0.4858, 0.25], ["O", "8f", 0.0465, 0.1551, 0.0872], ["O", "8f", 0.2021, 0.0888, 0.9076], ["O", "8f", 0.2197, 0.4098, 0.4428], ["O", "8f", 0.2765, 0.2367, 0.7425]], "relaxed_in": "r²SCAN", "starting_structure": "a measured one from the Crystallography Open Database"}, "ground_state": {"method": "r²SCAN", "program": "dft", "energy_above_hull_meV_per_atom": 36, "magnetic_order": "ferromagnetic"}, "notes_on_the_results": {"notes": ["The electrons, or their response, did not reach self-consistency.", "The remaining notes are on the crystal's structure and ground state.", "The crystal lies 36 meV per atom above another structure of this formula, one from our own calculations in space group Pnma.", "Spin–orbit coupling takes the ground state's largest spin moment from 0.64 to 0.29 μB."]}, "run_times": {"this_calculation": ["HSE06 single point (30 atoms, 24 k-points, spin-polarised): 2.0 min on 16 vCPUs (AMD EPYC).", "HSE06 DFPT permittivity and Born charges with their ground state, stopped by an error, 2 runs (30 atoms, 24 k-points, spin-polarised): 29 to 31 min each on 32 vCPUs (AMD EPYC).", "Together these used 33 vCPU-hours."]}}